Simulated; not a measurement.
{"step": "NH2NH* → NH2N* + H*", "face": "Pt(111)", "about": "Part of a network of reactions for the thermal atomic layer deposition of Pt on itself. The slab was cut from the crystal at rev-vdW-DF2's lattice (a = 3.954 Å), and is 6.8 Å thick, with its lowest 50% of atoms held. In rev-vdW-DF2's tests of this slab with Cl, CO and an adatom, a finer k-mesh than the energies' moved an energy of adsorption by up to 0.02 eV (1.5%), a wider cell (where the site was the same) by 0.03 eV (1.7%), and more held layers by 0.04 eV (2.7%), where the percentages are of those energies' mean size.", "method": "Plane-wave PAW DFT in our DFT code. rev-vdW-DF2 made the structures and vibrations, from starts that learned potentials proposed, and r²SCAN+rVV10, optB88-vdW and RPBE are single points on those structures. optB88-vdW is close kin to rev-vdW-DF2, so their agreement shows little, and RPBE has no dispersion, so it binds large fragments too weakly. A star marks what is adsorbed. Each fragment is alone in its cell on a clean face, where a film that grows is crowded and rough. Energies are electronic, with no zero-point energy unless they say so. The slab is Pt76, with its lowest 38 atoms held, in a cell of 1.29 nm² by 22.5 Å, with a dipole correction. Its k-mesh is 2×2 shifted for structures and 3×3 shifted for energies, which are extrapolated from a Gaussian smearing of 0.2 eV. Each energy had a search for lower electronic states. rev-vdW-DF2's also tested for a magnet, and the other methods have spin only where it found one. Wavenumbers are with the slab held still, so by the reduced mass the stretch of a bond to one of its atoms is too low, by up to about half where that atom is much the lighter. Reactants and products are each at their lowest found, and apart, from runs that aren't among those timed here. Atoms count as bonded within 1.22 times the sum of their covalent radii plus 0.1 Å, and hollows of different stacking aren't told apart.", "search": "The learned potential PET-MAD began 18 scans and 40 guesses with the bonds half made, and refined the lowest, which it also tried at 24 other places. Another learned potential climbed from 32 copies of the lowest tops. DFT tried 2 of the lowest paths, and a lower one may exist. Moves between sites and conformers are taken to be faster than the step. One calculator jumped between all these structures, which is the likely cause of any warning on its trajectory's energy.", "known_errors": ["Against 15 barriers of small molecules on Ru, Rh, Ir and NiAl, derived from measurements (three are those of functionals that match molecular beams, one of them RPBE), the mean absolute error was 0.41 eV (46% of the mean size) in rev-vdW-DF2, 0.50 (55%) in r²SCAN+rVV10, 0.35 (39%) in optB88-vdW and 0.16 (18%) in RPBE. On average rev-vdW-DF2 put the 7 from the gas 0.56 eV (77%) too low, the 5 splittings on the surface 0.29 eV (31%) too low and the 3 recombinations 0.28 eV (22%) too high. In rev-vdW-DF2, 29 differences between them of over 0.2 eV (0.87 on average) were 58% off, and 86% had the right sign. So rev-vdW-DF2 missed our pass mark (0.2 eV and 25%, with differences under 50% off and 85% right in sign). RPBE met it. Trends between faces are barely tested. No measured case had a halogen, a precursor or a large ligand, or was on Mo or a silicide.", "A random 162 steps were searched again on PET-MAD alone, about three times as hard and from another seed. In rev-vdW-DF2 its top was over 0.1 eV lower (about 14% of a typical barrier) in 24, and that much higher in 11. Only 10 of the lower ones were converged saddles that lead to the products, and those were at most 0.5 eV lower.", "As a test of the program alone, VASP made r²SCAN+rVV10 single points on the same structures for 1099 steps of smaller fragments without spin. Its barriers differed from our DFT code's by a mean 0.004 eV (0.6% of their mean size), and by at most 0.03."], "outcome": "The top is a saddle that was converged on DFT's forces, with a negative curvature along its mode. DFT relaxations from its two sides gave the structures before and after it. Those could stop at 0.05 eV/Å, so either may be a shelf and no true minimum.", "top_above_the_reactants_eV": {"rev-vdW-DF2": 1.3, "r²SCAN+rVV10": 1.36, "optB88-vdW": 1.35, "RPBE": 1.3, "range": "0.06 eV, 5% of their mean size (0.06 eV without RPBE)"}, "reaction_energy_eV": {"rev-vdW-DF2": 0.12, "r²SCAN+rVV10": 0.12, "optB88-vdW": 0.16, "RPBE": 0.04, "range": "0.12 eV, 109% of their mean size (0.04 eV without RPBE)", "signs": "agree"}, "rates": {"about": "By transition-state theory, at kT/h over the highest in free energy of the top and the two sides, with no tunnelling, diffusion or count of equivalent paths. Where two fragments meet, a constant is per site, and is to be multiplied by both coverages. The adsorbate's atoms vibrate harmonically on a rigid slab, with imaginary modes and those under 50 cm⁻¹ raised to that, which understates the entropy of what is loosely bound.", "°C": [200, 300, 400], "forward": {"rev-vdW-DF2_zero_point_change_to_the_top_eV": -0.19, "rev-vdW-DF2_prefactor_over_the_top_at_300_°C_per_s": "1.6e+13", "log10_rate_constant_per_s": {"rev-vdW-DF2": [1.3, 3.5, 5.0], "r²SCAN+rVV10": [0.7, 3.0, 4.6], "optB88-vdW": [0.9, 3.1, 4.7], "RPBE": [1.4, 3.5, 5.0], "range": [0.7, 0.5, 0.4], "range_without_RPBE": [0.6, 0.5, 0.4]}}, "backward": {"rev-vdW-DF2_zero_point_change_to_the_top_eV": 0.04, "rev-vdW-DF2_prefactor_over_the_top_at_300_°C_per_s": "2.8e+12", "log10_rate_constant_per_s": {"rev-vdW-DF2": [-0.6, 1.7, 3.3], "r²SCAN+rVV10": [-1.2, 1.2, 2.9], "optB88-vdW": [-0.6, 1.6, 3.2], "RPBE": [-1.4, 1.0, 2.7], "range": [0.8, 0.7, 0.6], "range_without_RPBE": [0.6, 0.5, 0.4]}}}, "in_rev-vdW-DF2": {"apart": {"NH2NH*": "N to 2 Pt; N to 1 Pt", "H*": "H to 3 Pt", "NH2N*": "N to 3 Pt"}, "along_the_path": {"before": {"eV_against_the_top_on_the_structures_mesh": -1.04, "parting_N1–H2_Å": 1.03, "bonded": "N to 1 Pt (×2)"}, "top": {"eV_against_the_top_on_the_structures_mesh": 0.0, "parting_N1–H2_Å": 1.52, "bonded": "N to 2 Pt; H to 1 Pt; N to 1 Pt"}, "after": {"eV_against_the_top_on_the_structures_mesh": -0.85, "parting_N1–H2_Å": 2.98, "bonded": "N to 2 Pt; H to 2 Pt; N to 1 Pt"}}, "at_the_top": {"bonds_to_the_slab_Å": {"N1–Pt(s)": [2.02, 2.2], "H2–Pt(s)": [1.63], "N3–Pt(s)": [2.09]}, "own_bonds_Å": {"N1–N3": 1.44, "N3–H4": 1.03, "N3–H5": 1.03}, "bader_charge_e": -0.04, "bader_charges_e": {"N1": -0.42, "H2": 0.18, "N3": -0.63, "H4": 0.42, "H5": 0.41}, "work_function_eV": {"clean": 5.95, "with_it": 5.19}, "d_band_centre_of_the_bonded_atoms_when_clean_eV": -2.18, "largest_move_of_a_slab_atom_Å": 0.18, "wavenumbers_cm-1": "1087i 189 264 320 402 458 562 678 819 1084 1185 1522 1885 3271 3360", "structure_Å": "N1 0.00 0.00 1.59; H2 1.51 0.05 1.71; N3 -0.47 -1.33 1.88; H4 -1.36 -1.24 2.41; H5 0.23 -1.84 2.43; Pt(s) -1.07 0.85 0.10; Pt(s) 1.63 -0.31 0.13; Pt(s) -0.79 -2.20 0.02"}}, "run_times": ["a search for a fragment's poses with the learned potential PET-MAD (81 atoms): 159 s on 16 vCPUs (AMD EPYC).", "a search for a step's saddles with the learned potential PET-MAD (81 atoms): 1,045 s on 16 vCPUs (AMD EPYC).", "rev-vdW-DF2 search for a saddle and its ends in our DFT code, with the learned potential PET-MAD choosing the steps (81 atoms): 752 s on 16 vCPUs (AMD EPYC).", "rev-vdW-DF2 relaxation of a slab in our DFT code (76 atoms): 85 s on 16 vCPUs (Intel Xeon).", "rev-vdW-DF2 single point on a slab in our DFT code, with a search for lower electronic states, 3 runs (76 to 81 atoms): 46 to 1,629 s each on 16 vCPUs (AMD EPYC, Intel Xeon).", "r²SCAN+rVV10 single point on a slab in our DFT code, with a search for lower electronic states, 2 runs (76 to 81 atoms): 208 to 252 s each on 16 vCPUs (AMD EPYC).", "optB88-vdW single point on a slab in our DFT code, with a search for lower electronic states, 2 runs (76 to 81 atoms): 71 to 101 s each on 16 vCPUs (AMD EPYC).", "RPBE single point on a slab in our DFT code, with a search for lower electronic states, 2 runs (76 to 81 atoms): 78 to 148 s each on 16 vCPUs (AMD EPYC, Intel Xeon).", "searches for saddles and their ends with a learned potential, and not DFT (81 atoms): 20 s on one shared H100.", "rev-vdW-DF2 force constants of an adsorbate by finite differences in our DFT code (81 atoms): 597 s on 16 vCPUs (AMD EPYC)."]}